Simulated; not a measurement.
{"formula": "Hf3O3N2", "space_group": "Cm", "property": "point defect", "of": {"defect": "N on O's site", "site": ["O", "2a", 0.1095, 0, 0.1823]}, "method": {"name": "r²SCAN supercell at one k-point, searched from several starting structures in PBEsol, relaxed in VASP, given its energies by single points in our DFT code, corrected for its size, and set against HSE06's band edges", "program": "VASP 6.6.1 for the supercells' structures, with our DFT code for their energies, our DFT code for the band edges and the permittivity, and pydefect 0.10.1 for the correction", "known_error": "This sort of defect wasn't checked systematically, but donors' levels deeper than 0.1 eV were 0.4 eV from measured ones on average, and anion vacancies' 0.6 eV, and localised holes were up to 0.8 eV too deep; formation energies were 0.5 eV off for Schottky and Frenkel pairs, nearly all in halides, and a like calculation of neutral oxygen vacancies was 0.8 eV off. All those tests but the oxygen vacancies' had VASP's energies for the supercells, and not our DFT code's. The cells weren't relaxed again in our DFT code, which would usually change the energies only slightly. A capture's relaxation and emission peak are more sensitive to that."}, "notes": ["Charges from +1 to −1 were calculated, in a supercell of 80 atoms whose images lie 10.6 Å apart. There, at one mean-value k-point, away from Γ, VASP relaxed ten defect structures with PBEsol, and then, with r²SCAN, the best at each charge that the defect held. A relaxation stops, often at its first step in the second functional, once it is predicted to gain under 4 meV more in the first or 8 meV in the second, and that gain is counted. One that runs out of steps may have up to 50 meV left. The size correction (after Kumagai and Oba) uses a static permittivity of 13 to 22 by axis. Of three sites it is on the one that is lowest at a charge of −1, by 0.12 and 0.63 eV in PBEsol. Its other charges were started only there, and on another site its levels may differ. Of the six sites that O has, only three were calculated.", "The remaining notes are on the crystal's structure and ground state.", "The gap in r²SCAN is typically 20 to 30% too narrow, by our tests."], "caution": "Some of these results are doubtful; see the notes after them.", "values": {"host_band_gap_eV": 4.55, "stable_charges": [0, -1], "further_charges_may_be_stable": true, "transition_levels": [{"charges": "0/-1", "above_valence_band_eV": 0.48, "below_conduction_band_eV": 4.07, "kind": "hole localised at the defect"}], "formation_energy_with_fermi_level_at_valence_band_top_eV": {"0": 1.79, "-1": 2.27}, "formation_energy_with_fermi_level_in_mid_gap_eV": 0.0, "growth_for_these_energies": {"favours_the_defect": "most", "chemical_potentials_from_elements_at_0_K_eV": {"N": -1.03, "O": -4.17}, "in_equilibrium_with": ["the phases into which the crystal would decompose, in its place", "N₂ gas at 1000 K and 1 bar", "solid HfO₂ from the Materials Project", "solid Hf₂ON₂ from the Materials Project"]}, "opposite_growth": {"chemical_potentials_from_elements_at_0_K_eV": {"N": -1.79, "O": -4.68}, "in_equilibrium_with": ["the phases into which the crystal would decompose, in its place", "solid HfO₂ from the Materials Project", "solid Hf₂ON₂ from the Materials Project", "solid HfN from OQMD"], "adds_to_formation_energy_eV": 0.25}, "unpaired_electrons": {"0": 1, "-1": 0}, "capture_of_a_carrier": {"charge_before": 0, "captures": "electron", "zero_phonon_line_eV": 4.07, "relaxation_energy_eV": 0.85, "mean_phonon_energy_meV": 50, "huang_rhys_factor": 16.9, "classical_barrier_to_nonradiative_capture_eV": 3.05, "emission_peak_if_radiative_eV": 3.22, "emission_width_at_300_K_eV": 0.56}}, "structure": {"cell": {"a": 10.568, "b": 3.988, "c": 10.609, "beta": 90.64}, "sites": [["Hf", "2a", 0, 0, 0], ["Hf", "2a", 0.0063, 0, 0.3844], ["Hf", "2a", 0.055, 0, 0.6908], ["Hf", "2a", 0.6798, 0, 0.1912], ["Hf", "2a", 0.7188, 0, 0.4992], ["Hf", "2a", 0.7263, 0, 0.8844], ["O", "2a", 0.1095, 0, 0.1823], ["O", "2a", 0.5532, 0, 0.0202], ["O", "2a", 0.6149, 0, 0.6883], ["O", "2a", 0.8179, 0, 0.3276], ["O", "2a", 0.9054, 0, 0.8198], ["O", "2a", 0.9073, 0, 0.5551], ["N", "2a", 0.1588, 0, 0.8652], ["N", "2a", 0.1623, 0, 0.5205], ["N", "2a", 0.5637, 0, 0.3606], ["N", "2a", 0.8168, 0, 0.0552]], "relaxed_in": "r²SCAN", "starting_structure": "a calculated one from the Alexandria database"}, "ground_state": {"method": "r²SCAN", "program": "our DFT code", "energy_above_hull_meV_per_atom": 58, "magnetic_order": "none"}, "notes_on_the_results": {"notes": ["Aligned by the mean electrostatic potential, HSE06's valence-band top lies 0.50 eV below r²SCAN's, and its conduction-band bottom 0.33 eV above r²SCAN's, whose gap is 3.72 eV with the supercell's settings. These values leave out spin–orbit coupling, which narrows the ground state's gap by 0.02 eV. Unless it is said below, a deep level stays put while those edges move, so its depth changes by that edge's shift.", "The formation energies and levels are from single points in our DFT code with r²SCAN, at the same k-point, on the structures that VASP relaxed: the perfect cell's and the defect's at charges of +1, 0 and −1, and also as the trapped hole distorts it. The elements' energies are our DFT code's too, as the chemical potentials are. The structures, the spins, the orbitals that decide which states count and the relaxation that follows a capture are VASP's. So are r²SCAN's own gap and band edges above, and the energy by which the perfect crystal traps a carrier, which therefore compares only roughly with the energies here.", "At the level (0/−1) the hole is localised on a single N (one with 3 Hf neighbours). Its energy is taken from the orbital that it empties, in the distorted cell with that orbital filled, since r²SCAN would spread it out, and moves with the valence-band top from r²SCAN to HSE06. It isn't known whether the defect can turn positive, since no starting structure put a second hole into the first one's distortion.", "At a charge of −1, it has 4 Hf at 2.09 to 2.28 Å, where O had 4 Hf at 2.13 to 2.42 Å. At a charge of 0 the defect has the localised hole. 56% of its orbital is on one N, with 13% in all on two Hf nearby. The N's 3 bonds to Hf, of 2.04 Å, lengthen by 0.10 Å.", "These energies put the crystal 39 meV per atom above its competing phases of other formulas, so it is taken as level with them, which narrows the chemical potentials' range or fixes them.", "At a charge of 0 the defect can capture an electron from the conduction-band bottom, which frees 4.07 eV. The atoms then move, by 2.6 amu^½ Å in mass-weighted distance, and give 0.85 eV to phonons, so the emission peaks at 3.22 eV. Of that relaxation, 0.26 eV is the correction for the cell's size, mostly for the ions' polarisation beyond it. The motion and its forces are only those within the cell. By the forces that set off that motion, the phonons' mean energy is 50 meV, and so the Huang–Rhys factor is 17. That makes the band 0.49 eV wide at half its height in the cold, and 0.56 eV at 300 K. The two states' parabolas cross 3.1 eV up, which is the classical barrier to capture without light. Any error in HSE06's gap passes into these energies. Stiff modes rule the phonons' mean energy, so the Huang–Rhys factor is a lower bound. In our tests in GaN, this method's emission peaks were 0.15 to 0.9 eV too low.", "By this method a hole also traps itself in the perfect crystal, by perhaps 0.15 eV, so no more than the rest of its depth binds it to the defect.", "N₂ and O₂ are taken as no richer than at 1000 K and 1 bar, and all else is at 0 K. With the Fermi level less than 2.28 eV below the conduction-band bottom its energy is below zero, so it would form until it had pushed the Fermi level back.", "Only the nearest neighbours are listed, so longer bonds may be left out. HSE06 often makes so wide a gap too narrow, by a few tenths of an eV or, in the widest, by over 2 eV, so levels may lie further from one edge or both than is given, and one just inside the true gap may be missed. The edges' error also passes into the formation energies of charged states, and of those with a shallow or localised carrier.", "The remaining notes are on the crystal's structure and ground state.", "The crystal lies 58 meV per atom above another structure of this formula, one from our own calculations in space group Cmc2_1."]}, "run_times": {"this_property": ["Our DFT code, r²SCAN single point (16 atoms, 48 k-points): 26 s on 4 vCPUs (Intel Xeon).", "Our DFT code, HSE06 single point with band energies (16 atoms, 24 k-points, bands at 5 k-points): 3.0 min on 16 vCPUs (Intel Xeon).", "Our DFT code, r²SCAN single point with band energies (16 atoms, 96 k-points, bands at 4 k-points): 47 s on 4 vCPUs (Intel Xeon).", "Our DFT code, r²SCAN DFPT Γ-point phonons, permittivity and Born charges with their ground state (16 atoms, 48 k-points, further k-points of its own for the field's response): 94 s on 16 vCPUs (Intel Xeon).", "pydefect, finite-size charge corrections, 19 runs: 2 to 4 s each on 4 vCPUs, summing to 55 s.", "Our DFT code, r²SCAN single point, 5 runs (80 atoms, 1 k-point): from 22 s to 4.7 min (spin-polarised) on 4 vCPUs (Intel Xeon), summing to 11 min.", "Our DFT code, r²SCAN single point with band energies (16 atoms, 96 k-points, bands at 15 k-points): 40 s on 4 vCPUs (Intel Xeon).", "Its runs, timed or not, include those on the perfect crystal, and any on an element, but not those behind its hull of competing phases."]}}